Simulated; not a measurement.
{"formula": "Tl3AlCr2Se6", "space_group": "C2/m", "property": "relaxed structure and formation energy", "method": {"name": "r²SCAN", "program": "our DFT code", "known_error": "On magnetic metals in our tests, it missed measured formation enthalpies by 0.08 eV per atom and volumes by 2% on average. Its competing phases and elements may have used any of our builds. Put on one zero, their energies agreed within 0.13 meV per atom in nine of ten, but about one magnetic run in fifty ended in another state."}, "notes": ["A learned potential took the relaxation's first steps, and DFT finished it. No distortion of lower symmetry was looked for, except any that an order of spins or orbitals brings, so the crystal may be unstable against one.", "The values with spin–orbit coupling rest on a further run, with no atom moved and the spins started along c. All the others leave it out. In our tests on six compounds, our DFT code and VASP differed by 0.01 eV per atom on average in the coupling's effect on the formation energy.", "The hull is built from a list of measured and predicted phases of these elements, in the same method. Most of those were relaxed by a learned potential and then loosely by DFT, which in a few left the potential's cell as it was.", "In our tests the cohesive energies of 22 transition metals missed by 0.4 eV per atom on average, and a compound carries its elements' errors in proportion.", "Without spin–orbit coupling, which lowers free atoms of Tl, Pb, Bi and Po, the cohesive energy is too high.", "A label such as Tl1 counts that element's sites, in the structure's order.", "Our list of phases has no other structure of this formula, so none was compared.", "r²SCAN can give a metal moments that are too large, or that the real one lacks, and can choose the wrong order."], "caution": "Some of these results are doubtful; see the notes after them.", "values": {"formation_energy_eV_per_atom": -0.745, "energy_above_hull_meV_per_atom": 36, "cohesive_energy_eV_per_atom": 3.41, "band_gap_eV": 0.0, "states_at_fermi_level_per_eV_per_atom": 0.04, "unenhanced_sommerfeld_coefficient_mJ_per_K2_per_mol_of_atoms": 0.1, "density_g_per_cm3": 7.1, "volume_Å3_per_atom": 23.73, "magnetic_order": "ferromagnetic", "kind_of_order_is_decided_in_this_method": false, "net_moment_μB_per_formula_unit": 6.01, "formation_energy_with_spin_orbit_eV_per_atom": -0.711, "band_gap_with_spin_orbit_eV": 0.0, "states_at_fermi_level_with_spin_orbit_per_eV_per_atom": 0.07, "dimensions_of_bonding": 3, "is_polar": false, "nearest_neighbours_Å": {"Al–Se": 2.57, "Cr–Se": 2.58, "Tl–Se": 3.28}, "neighbours": {"Tl1": "6 Se (4 at 3.28 and 2 at 3.29 Å) and 6 Tl (4 at 3.79 and 2 at 3.80 Å)", "Tl2": "6 Se (4 at 3.28 and 2 at 3.29 Å) and 6 Tl (1 at 3.78, 2 at 3.79 and 3 at 3.80 Å)", "Al": "6 Se (2 at 2.57 and 4 at 2.58 Å) [AlSe₆ octahedron, angles 85 to 95°]", "Cr": "6 Se at 2.58 Å [CrSe₆ octahedron, angles 85 to 95°]", "Se1": "1 Al at 2.57 Å, 2 Cr at 2.58 Å and 3 Tl (2 at 3.28 and 1 at 3.29 Å)", "Se2": "1 Al at 2.58 Å, 2 Cr at 2.58 Å and 3 Tl (2 at 3.28 and 1 at 3.29 Å)"}, "shortest_distances_of_other_pairs_Å": {"Al–Cr": 3.79, "Cr–Cr": 3.79}, "lowest_mixture_of_other_formulas": [{"formula": "TlCrSe2", "space_group": "P-3m1", "share_of_atoms": 0.667, "formation_energy_eV_per_atom": -0.723, "structure_is_by_analogy": true}, {"formula": "TlAlSe2", "space_group": "C2/c", "share_of_atoms": 0.333, "formation_energy_eV_per_atom": -0.898, "structure_is_from": "the Materials Project"}], "energy_above_that_mixture_meV_per_atom": 36}, "structure": {"cell": {"a": 6.563, "b": 11.372, "c": 7.939, "beta": 106.02}, "sites": [["Tl", "2a", 0, 0, 0], ["Tl", "4g", 0, 0.334, 0], ["Al", "2d", 0, 0.5, 0.5], ["Cr", "4h", 0, 0.1666, 0.5], ["Se", "4i", 0.2269, 0, 0.6781], ["Se", "8j", 0.226, 0.3337, 0.679]], "relaxed_in": "r²SCAN", "before_relaxation": {"source": "a calculated one from the Alexandria database", "space_group": "C2/m", "cell": {"a": 6.606, "b": 11.445, "c": 7.936, "beta": 106.15}, "sites": [["Tl", "2a", 0, 0, 0], ["Tl", "4g", 0, 0.3345, 0], ["Al", "2d", 0, 0.5, 0.5], ["Cr", "4h", 0, 0.1666, 0.5], ["Se", "4i", 0.2254, 0, 0.677], ["Se", "8j", 0.2264, 0.333, 0.6783]]}}, "notes_on_the_results": {"notes": ["The states at the Fermi level are averaged over about 0.1 eV. Its bands overlap so little that this average may be what gives it most of them, so they and the Sommerfeld coefficient are only rough.", "Through its 6 Se, each Tl shares edges with 6 Tl, 2 Al and 4 Cr, and corners with 2 Al and 4 Cr. Through its 6 Se, Al shares edges with 6 Tl and 6 Cr, and corners with 6 Tl. Through its 6 Se, Cr shares edges with 6 Tl, 3 Al and 3 Cr, and corners with 6 Tl.", "The formation energy is relative to hcp Tl, fcc Al, antiferromagnetic bcc Cr and trigonal Se.", "The magnetic order is undecided, since the lowest states are too close to rank with confidence.", "It has no gap, as the valence and conduction bands overlap, by at least 0.18 eV.", "With spin–orbit coupling it has no gap, as the valence and conduction bands, of both spins together, overlap by at least 0.28 eV. Without it there is none, as they overlap by at least 0.18 eV. The two overlaps come from different k-points, so a change in them needn't all be the coupling's.", "Its bands, in r²SCAN, touch or overlap only slightly, and that functional can close a real gap."]}, "run_times": {"relaxation_and_ground_state": ["The learned potential PET-OMat, first guess at the structure, which DFT may not use (12 atoms): 12 s on 4 vCPUs (Intel Xeon).", "Our DFT code, r²SCAN single point, 2 runs (12 atoms): 25 s (40 k-points, spin-polarised) and 32 s (108 k-points, light settings) on 4 vCPUs (Intel Xeon).", "Our DFT code, r²SCAN single point, 15 runs (spin-polarised, light settings): from 7 s (12 atoms, 144 k-points) to 58 s (24 atoms, 72 k-points) on 16 vCPUs, summing to 5.8 min.", "Our DFT code, r²SCAN relaxation, 4 runs (spin-polarised): from 37 s (12 atoms, 80 k-points, 6 steps) to 54 s (12 atoms, 384 k-points, 2 steps) on 16 vCPUs, summing to 2.8 min.", "Our DFT code, r²SCAN single point with band energies, 4 runs (12 atoms, 384 k-points, spin-polarised): from 45 s (bands at 17 k-points) to 74 s (bands at 227 k-points) on 16 vCPUs (Intel Xeon), summing to 3.5 min.", "Our DFT code, r²SCAN single point with density of states (12 atoms, 80 k-points, 640-point k-mesh for the density of states, spin-polarised): 53 s on 16 vCPUs (Intel Xeon).", "Our DFT code, r²SCAN+SOC single point with density of states (12 atoms, 80 k-points, 640-point k-mesh for the density of states): 75 s on 16 vCPUs (Intel Xeon).", "Our DFT code, r²SCAN+SOC single point with band energies (12 atoms, 80 k-points, bands at 16 k-points): 48 s on 16 vCPUs (Intel Xeon).", "Together these used 4.1 vCPU-hours."]}}